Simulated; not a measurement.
{"formula": "HgS", "space_group": "P3_221", "property": "point defect", "of": {"defect": "O on S's site"}, "method": {"name": "r²SCAN+rVV10 supercell at one k-point, searched from several starting structures in PBEsol, corrected for its size, and set against HSE06's band edges, with the energies of the states that are stable or nearly so from a larger supercell of 144 atoms", "program": "VASP 6.6.1, with our DFT code for the band edges and the permittivity, and pydefect 0.10.1 for the correction", "known_error": "This sort of defect wasn't checked systematically, but donors' levels deeper than 0.1 eV were 0.4 eV from measured ones on average, and anion vacancies' 0.6 eV; formation energies were 0.5 eV off for Schottky and Frenkel pairs, nearly all in halides, and a like calculation of neutral oxygen vacancies was 0.8 eV off; those tests had no larger supercell."}, "notes": ["Charges from +2 to −2 were calculated, in a supercell of 54 atoms whose images lie 12.0 Å apart. There, at one mean-value k-point, away from Γ, VASP relaxed 24 defect structures with PBEsol, and then, with r²SCAN+rVV10, the best at each charge that the defect held. A relaxation stops, often at its first step in the second functional, once it is predicted to gain under 4 meV more in the first or 8 meV in the second, and that gain is counted. One that runs out of steps may have up to 50 meV left. The size correction (after Kumagai and Oba) uses a static permittivity of 15 to 21 by axis.", "O₂ is taken as no richer than at 1000 K and 1 bar, and all else is at 0 K.", "The remaining notes are on the crystal's structure and ground state.", "The gap in r²SCAN+rVV10 is typically 20 to 30% too narrow, by our tests."], "caution": "Some of these results are doubtful; see the notes after them.", "values": {"host_band_gap_eV": 2.21, "stable_charges": [2, 0, -2], "transition_levels": [{"charges": "+2/0", "above_valence_band_eV": 0.35, "below_conduction_band_eV": 1.86}, {"charges": "0/-2", "above_valence_band_eV": 2.15, "below_conduction_band_eV": 0.06}], "formation_energy_with_fermi_level_at_valence_band_top_eV": {"+2": 0.48, "+1": 1.75, "0": 1.18, "-1": 3.52, "-2": 5.49}, "formation_energy_with_fermi_level_in_mid_gap_eV": 1.18, "growth_for_these_energies": {"favours_the_defect": "most", "chemical_potentials_from_elements_at_0_K_eV": {"O": -1.77, "S": -0.48}, "in_equilibrium_with": ["elemental Hg", "solid Hg₂SO₄ from the Materials Project"]}, "capture_of_a_carrier": {"charge_before": -2, "captures": "hole", "zero_phonon_line_eV": 1.96, "relaxation_energy_eV": 0.69, "mean_phonon_energy_meV": 18, "huang_rhys_factor": 37.6, "classical_barrier_to_nonradiative_capture_eV": 0.59, "emission_peak_if_radiative_eV": 1.28, "emission_width_at_300_K_eV": 0.45}}, "structure": {"cell": {"a": 4.161, "c": 9.534}, "sites": [["Hg", "3a", 0.2768, 0, "2/3"], ["S", "3b", 0.5076, 0, "1/6"]], "relaxed_in": "r²SCAN+rVV10", "starting_structure": "a measured one from the Crystallography Open Database"}, "ground_state": {"method": "r²SCAN+rVV10", "program": "our DFT code", "energy_above_hull_meV_per_atom": 0, "magnetic_order": "none"}, "notes_on_the_results": {"notes": ["Aligned by the mean electrostatic potential, HSE06's valence-band top lies 0.36 eV below r²SCAN+rVV10's, and its conduction-band bottom 0.20 eV above r²SCAN+rVV10's, whose gap is 1.65 eV with the supercell's settings. These values leave out spin–orbit coupling, which narrows the ground state's gap by 0.02 eV. Unless it is said below, a deep level stays put while those edges move, so its depth changes by that edge's shift.", "With r²SCAN+rVV10, VASP also relaxed the states that are stable or nearly so in a larger supercell, of 144 atoms whose images lie 15.7 Å apart, and corrected them likewise. That changed their energies by +0.20 eV at +2, +0.22 eV at +1, −0.02 eV at 0, −0.07 eV at −1 and −0.01 eV at −2. The results include those changes, while the structures, the relaxation that follows a capture and any other state's energy are the first cell's. Counting from the valence-band top, the first cell alone gave (+2/0) at 0.46 eV; (0/−2) at 2.15 eV. A still larger cell might move (+2/0) by up to as much again, either way.", "The level (+2/0) takes more than one electron at once (negative U), and there the charge +1 lies 0.92 eV higher. The level (0/−2) takes more than one electron at once (negative U), and there the charge −1 lies 0.19 eV higher.", "At a charge of 0, it has 2 Hg at 2.08 Å, where S had 2 Hg at 2.39 Å, and lies 0.3 Å off the site. At a charge of +2, it has 1 S at 1.58 Å and 1 Hg at 2.41 Å, where S had 2 Hg at 2.39 Å (of which 1 Hg is now 5.24 Å away), and lies 3.0 Å off the site, and 2 Hg atoms have moved 1.0 to 1.2 Å away from the defect's site. At a charge of −2, it has 3 Hg at 2.09 to 2.35 Å, where S had 2 Hg at 2.39 Å (of which 1 Hg is now 2.61 Å away), and lies 0.8 Å off the site.", "At a charge of −2 the defect can capture a hole from the valence-band top, which frees 1.96 eV. The atoms then move, by 11.0 amu^½ Å in mass-weighted distance, and give 0.69 eV to phonons, so the emission peaks at 1.28 eV. Of that relaxation, 0.15 eV is the correction for the cell's size, mostly for the ions' polarisation beyond it. The motion and its forces are only those within the cell. By the forces that set off that motion, the phonons' mean energy is 18 meV, and so the Huang–Rhys factor is 38. That makes the band 0.26 eV wide at half its height in the cold, and 0.45 eV at 300 K. The two states' parabolas cross 0.59 eV up, which is the classical barrier to capture without light. Any error in HSE06's gap passes into these energies. This capture is at the level (−1/−2), 1.96 eV above the valence-band top and 0.25 eV below the conduction-band bottom. That isn't among the levels above, since the state at a charge of −1 misses being stable by 0.19 eV where it comes nearest. In that state, with one unpaired electron, it has 3 Hg at 2.13 to 2.54 Å, where S had 2 Hg at 2.39 Å. Stiff modes rule the phonons' mean energy, so the Huang–Rhys factor is a lower bound. In our tests in GaN, this method's emission peaks were 0.15 to 0.9 eV too low.", "That near the conduction-band bottom, and at so high a charge, (0/−2) may not lie in the gap at all, given the error of the correction for the cell's size.", "The level (+2/0) lies inside r²SCAN's own valence band, and would leave the gap if it moved with that edge to HSE06's. The level (0/−2) lies inside r²SCAN's own conduction band, and would leave the gap if it moved with that edge to HSE06's. At a charge of +2 it has moved so far that it is really an interstitial beside a vacancy. An electron that might trap itself beside it wasn't sought. Only the nearest neighbours are listed, so longer bonds may be left out."]}, "run_times": {"this_property": ["Our DFT code, r²SCAN single point, 2 runs (6 atoms): 6 s (72 k-points) and 11 s (300 k-points) on 4 vCPUs (AMD EPYC).", "Our DFT code, r²SCAN single point with band energies, 4 runs (6 atoms): from 6 s (72 k-points, bands at 12 k-points) to 11 s (72 k-points, bands at 69 k-points) on 4 vCPUs (AMD EPYC), summing to 30 s.", "Our DFT code, HSE06 single point with band energies (6 atoms, 72 k-points, bands at 2 k-points): 20 s on 16 vCPUs (AMD EPYC).", "Our DFT code, r²SCAN DFPT Γ-point phonons, permittivity and Born charges with their ground state (6 atoms, 144 k-points, further k-points of its own for the field's response): 19 s on 16 vCPUs (AMD EPYC).", "pydefect, finite-size charge corrections, 32 runs: 2 to 3 s each on 4 vCPUs, summing to 82 s.", "Its runs, timed or not, include those on the perfect crystal, and any on an element, but not those behind its hull of competing phases."]}}